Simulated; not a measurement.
{"material": "Fm-3m CoSi₂(111) on Im-3m W(111)", "family": "joints between two conductors", "design": {"substrate": "W", "film": "CoSi2", "fit": 1}, "method": "One abrupt interface between two stoichiometric slabs in vacuum, at 0 K, with the film strained to the substrate. Indices are on the axes of each space group's standard setting. Each crystal was relaxed beforehand in r²SCAN+rVV10 in VASP. The learned potential PET-MAD ranked its faces and endings, and with D3 chose the arrangement, and but for magnetic metals and some other magnets set the film's thinning and inner displacements and each slab's far face, which DFT holds as they are. r²SCAN+rVV10 in our DFT code (PAW, 480 eV, dipole correction) relaxed up to 6 Å on each side of the interface, and the same atoms of each slab alone, for up to three pairs of endings. The values are those of the pair with the highest work of separation less the cost of its two cuts, which is the potential's less what the bare slabs gain in DFT.", "check_against_measurements": {"summary": "The works were compared with published values for 30 pairs. The 6 pairs of solid elements, whose values rest on estimated surface energies, were 0.27 J/m² off (root mean square), but the 24 of a metal on a carbide, nitride or boride, mostly measured as liquid drops and then raised by 28% (the median by which the solid metals' calculated surface energies exceed their liquids' measured surface tensions), were 1.3 J/m² too high on average, and their differences hardly beat predicting none (1.15 against 1.26 J/m²). The work functions of 41 faces, nearly all of elements, were 0.31 eV off, and 0.11 eV too low on average. Works between other compounds, and the distance, are unchecked. About a fifth of the library was added after this comparison: most of its magnets, ordered alloys and semimetals, every crystal of over 24 atoms, and those with Pr, Nd or a noble gas.", "properties": {"work of separation": {"bar": "missed, with an error in a change of 1.18 J/m², against a bar of 0.45 and 1.44 for predicting no change", "least_change_taken_as_resolved": "1.45 J/m²"}, "contact potential": {"bar": "missed, with an error in a change of 0.41 eV, against a bar of 0.30 and 0.82 for predicting no change", "least_change_taken_as_resolved": "0.45 eV"}}}, "warnings": ["Nothing tests how far the two crystals would react in time, or whether this interface could be grown. Other faces, endings or oxygen contents can give very different values."], "substrate": {"formula": "W", "space_group": "Im-3m", "lattice_lengths_A": [3.159, 3.159, 3.159], "face": "(111)", "cells_in_the_ending": 1, "outer_planes_before_relaxing": "W, W at 0.9 Å, W at 1.8 Å, W at 2.7 Å", "bare_work_function_eV": 4.26}, "film": {"formula": "CoSi2", "space_group": "Fm-3m", "lattice_lengths_A": [5.308, 5.308, 5.308], "face": "(111)", "cells_in_the_ending": 1, "outer_planes_before_relaxing": "Si, Co at 0.8 Å, Si at 1.5 Å", "on_the_relaxed_bare_face": "each element's outermost atom lies at a depth of 0.0 Å for Si and 0.6 Å for Co", "note": "The lattice lengths are the unstrained crystal's, and the bare levels the strained film's.", "bare_work_function_eV": 5.14}, "fit": "4 cells of CoSi₂(111) on 3 of W(111), with [1-10] along [1-21], in 51.8 Å² and 87 atoms; the film is strained by +3.1% and +3.1% in the plane and −1.8% along its normal", "values": {"work_of_separation_J_per_m2": 4.17, "shortest_distance_across_A": 2.33, "contact_potential_eV": 0.88}, "standard_errors": {}, "definitions": {"work_of_separation_J_per_m2": "The energy to part the interface into two relaxed slabs, with the film still strained.", "shortest_distance_across_A": "The shortest distance between an atom of the substrate and one of the film.", "contact_potential_eV": "The film's work function less the substrate's, on the bare faces that join."}, "search": ["the learned potential PET-MAD, with D3's dispersion, relaxed 32 placings, and has a work of separation of 4.39 J/m² for this one", "CoSi₂ ends, before relaxing and in one cell of its face, in Si, Co at 0.8 Å, Si at 1.5 Å"], "other_endings": [], "bonding": "shortest distance across 2.33 Å (Si–W, the film's atom first); contacts within 1.17 times their covalent radii and 0.7 Å of both atoms' shortest: Si–W 21.2 per nm² at 2.33–2.69 Å, Co–W 13.5 per nm² at 2.35–3.16 Å", "structure": {"cell_A": [[0.0, 7.738, 0.0], [-6.701, -3.869, 0.0], [0.0, 0.0, 35.84]], "symbols": "W W W W W W W W W W W W W W W W W W W W W W W W W W W W W W W W W W W W W W W Si Co Si Si Co Si Si Co Si Si Co Si Si Co Si Si Co Si Si Co Si Si Co Si Si Co Si Si Co Si Si Co Si Si Co Si Si Co Si Si Co Si Si Co Si Si Co Si", "substrate_atoms": 39, "positions_from_the_learned_potential_A": [[-4.46, -0.0, 6.74], [-2.23, 1.29, 7.47], [-4.46, 2.57, 8.26], [-6.7, 3.87, 9.23], [-2.23, 1.29, 10.14], [-4.47, 2.58, 11.05], [-4.47, -0.0, 11.98], [-2.24, 1.29, 12.9], [-4.47, 2.57, 13.79], [-4.47, 0.0, 14.76], [-2.24, 1.3, 15.65], [-4.47, 2.56, 16.51], [-4.47, 0.0, 17.55], [-6.7, 3.87, 6.74], [-4.46, 5.15, 7.47], [-6.7, -1.3, 8.26], [-2.23, 3.87, 9.23], [-4.46, 5.16, 10.14], [-6.7, -1.29, 11.05], [0.0, 0.0, 11.98], [-4.47, -2.57, 12.9], [-6.69, -1.28, 13.79], [-0.0, 0.0, 14.66], [-4.47, -2.58, 15.65], [-6.69, -1.28, 16.51], [-0.0, 0.0, 17.16], [-2.23, 3.87, 6.74], [-6.69, 1.29, 7.47], [-2.23, 6.44, 8.26], [-4.46, -0.0, 9.23], [-6.7, 1.29, 10.14], [-2.23, 6.45, 11.05], [-2.23, 3.87, 11.98], [-6.7, 1.29, 12.9], [-2.25, -1.28, 13.79], [-2.24, 3.87, 14.67], [-0.01, 5.16, 15.65], [-2.25, -1.27, 16.51], [-2.24, 3.87, 17.23], [-1.12, 1.92, 29.1], [-2.24, -0.02, 28.51], [-0.0, 7.73, 27.82], [-2.23, -0.0, 26.23], [-0.0, 7.73, 25.51], [-1.12, 1.93, 24.8], [-6.7, -3.87, 23.22], [-1.12, 1.93, 22.52], [-2.23, 0.0, 21.77], [-1.15, 1.99, 20.29], [-2.24, -0.03, 19.4], [-0.0, 0.0, 19.51], [-1.12, 5.79, 29.1], [-2.24, 3.85, 28.51], [-0.0, 3.86, 27.82], [-2.23, 3.86, 26.23], [-0.0, 3.86, 25.51], [-1.12, 5.8, 24.8], [-6.69, -0.0, 23.22], [-1.11, 5.81, 22.52], [-2.23, 3.87, 21.91], [-1.15, 5.75, 20.29], [-2.23, 3.87, 19.62], [-0.07, 3.91, 18.76], [-4.47, -0.01, 29.1], [-5.59, -1.95, 28.51], [-3.35, 5.79, 27.82], [-5.58, -1.94, 26.23], [-3.35, 5.8, 25.51], [-4.47, -0.0, 24.8], [-3.35, -1.92, 23.22], [-4.47, 0.0, 22.46], [-5.59, -1.93, 21.76], [-4.47, 0.01, 20.23], [-5.61, -1.91, 19.4], [-3.35, 5.73, 18.76], [-4.47, 3.86, 29.1], [-5.59, 1.92, 28.51], [-3.35, 1.92, 27.82], [-5.58, 1.93, 26.23], [-3.35, 1.93, 25.51], [-4.47, 3.86, 24.8], [-3.36, 1.93, 23.22], [-4.48, 3.88, 22.52], [-5.59, 1.94, 21.76], [-4.41, 3.87, 20.29], [-5.56, 1.95, 19.4], [-3.29, 1.98, 18.76]], "relaxed_positions_A": [[-4.46, -0.0, 6.74], [-2.23, 1.29, 7.47], [-4.46, 2.57, 8.26], [-6.7, 3.87, 9.23], [-2.23, 1.29, 10.14], [-4.47, 2.58, 11.05], [-4.47, 0.0, 11.98], [-2.24, 1.29, 12.91], [-4.47, 2.57, 13.79], [-4.47, -0.0, 14.76], [-2.24, 1.3, 15.65], [-4.48, 2.56, 16.53], [-4.47, -0.0, 17.57], [-6.7, 3.87, 6.74], [-4.46, 5.15, 7.47], [-6.7, -1.3, 8.26], [-2.23, 3.87, 9.23], [-4.46, 5.16, 10.14], [-6.7, -1.29, 11.05], [0.0, 0.0, 11.98], [-4.47, -2.57, 12.91], [-6.7, -1.29, 13.79], [0.0, -0.0, 14.65], [-4.45, -2.58, 15.65], [-6.68, -1.3, 16.53], [-0.0, 0.0, 17.17], [-2.23, 3.87, 6.74], [-6.69, 1.29, 7.47], [-2.23, 6.44, 8.26], [-4.46, -0.0, 9.23], [-6.7, 1.29, 10.14], [-2.23, 6.45, 11.05], [-2.23, 3.87, 11.98], [-6.7, 1.29, 12.91], [-2.24, -1.28, 13.79], [-2.23, 3.87, 14.67], [-0.01, 5.14, 15.65], [-2.24, -1.27, 16.53], [-2.24, 3.87, 17.24], [-1.13, 1.91, 29.12], [-2.24, -0.02, 28.54], [-0.01, 7.72, 27.84], [-2.24, -0.01, 26.26], [-0.01, 7.72, 25.54], [-1.13, 1.92, 24.83], [-6.7, -3.86, 23.23], [-1.12, 1.92, 22.54], [-2.25, -0.01, 21.78], [-1.16, 2.0, 20.29], [-2.24, -0.05, 19.44], [-0.0, 0.0, 19.5], [-1.13, 5.78, 29.12], [-2.24, 3.84, 28.54], [-0.01, 3.85, 27.84], [-2.24, 3.86, 26.26], [-0.01, 3.85, 25.54], [-1.13, 5.79, 24.83], [-6.69, -0.0, 23.23], [-1.1, 5.81, 22.54], [-2.24, 3.87, 21.89], [-1.15, 5.74, 20.29], [-2.23, 3.87, 19.59], [-0.05, 3.93, 18.76], [-4.48, -0.02, 29.12], [-5.59, -1.96, 28.54], [-3.36, 5.78, 27.84], [-5.59, -1.95, 26.26], [-3.36, 5.79, 25.54], [-4.48, -0.01, 24.83], [-3.34, -1.92, 23.24], [-4.47, 0.0, 22.51], [-5.59, -1.92, 21.78], [-4.47, 0.0, 20.25], [-5.62, -1.9, 19.44], [-3.37, 5.73, 18.77], [-4.48, 3.85, 29.12], [-5.59, 1.91, 28.54], [-3.36, 1.91, 27.84], [-5.59, 1.92, 26.26], [-3.36, 1.92, 25.54], [-4.48, 3.85, 24.83], [-3.36, 1.94, 23.24], [-4.48, 3.89, 22.54], [-5.58, 1.93, 21.78], [-4.4, 3.88, 20.29], [-5.54, 1.95, 19.44], [-3.27, 1.95, 18.76]], "largest_force_eV_per_A": 0.008}, "run_times": ["structure search with the learned potential PET-MAD and D3 (87 atoms): 131 s on 16 vCPUs (AMD EPYC).", "r²SCAN+rVV10 relaxation of a slab in our DFT code, 3 runs (39 to 87 atoms): 91 to 224 s each on 16 vCPUs (AMD EPYC, Intel Xeon).", "r²SCAN+rVV10 single point of a slab in our DFT code, 3 runs (39 to 87 atoms): 47 to 321 s each on 16 vCPUs (AMD EPYC, Intel Xeon)."]}